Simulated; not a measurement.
{"formula": "Cs2CuH3", "space_group": "P6_3/mmc", "property": "orbital make-up of the electronic states", "method": {"name": "r²SCAN+rVV10, with Löwdin's projections of the states", "program": "our DFT code", "known_error": "In our tests on 61 crystals, our DFT code and VASP agreed within 0.05 eV on a centre and 1 point on a share nine times in ten, but another choice of orbitals often changes a share by 10 to 60% of itself, and typically moves a centre by 0.1 eV, or by 0.3 for an early metal's d and 0.7 for a metal's p."}, "notes": ["Our DFT code projects the states on free atoms' orbitals, made orthogonal by Löwdin's method, and our own script averages over energy, so counts and shares are approximate.", "A shell's centre is the mean energy of the middle 80% of its filled states, over all its element's atoms, and its marks are the means around their 10% and 90% points. Its count includes its share of the bonds, so a formally empty shell has one too.", "Energies are from the valence-band top, and states are counted down to −12 eV, or −17 for Cs 5p. A shell may have gaps between its marks, so its centre is a mean and needn't be a level. Weight in a distant band can pull a mark far out, and the centre too.", "The shares of the highest filled and the lowest empty state are means over any states that are degenerate with them. Those within 0.3 eV can differ, since a flatter band nearby can outweigh that state.", "The empty d shell of Cs isn't projected on, so the other atoms' shares take in part of that weight.", "These states are calculated without spin–orbit coupling, which would split Cs 5p.", "The remaining notes are on the crystal's structure and ground state.", "The gap in r²SCAN+rVV10 is typically 20 to 30% too narrow, by our tests."], "caution": "Some of these results are doubtful; see the notes after them.", "values": {"filled_shells": {"Cs 5p": {"electrons_per_atom": 6.0, "centre_eV": -9.2, "lower_mark_eV": -9.7, "upper_mark_eV": -8.7}, "Cu 3d": {"electrons_per_atom": 9.8, "centre_eV": -1.42, "lower_mark_eV": -3.1, "upper_mark_eV": -0.4}, "H 1s": {"electrons_per_atom": 1.5, "centre_eV": -2.74, "lower_mark_eV": -4.8, "upper_mark_eV": -0.3}}, "shares_within_0.3_eV_of_the_valence_band_top_percent": {"Cu 3d": 52, "H 1s": 39, "the rest": 10}, "shares_within_0.3_eV_of_the_conduction_band_bottom_percent": {"H 1s": 7, "Cu 3d": 2, "the rest": 92}, "shares_of_the_highest_filled_state_percent": {"Cu 3d": 48, "H 1s": 46, "the rest": 6}, "shares_of_the_lowest_empty_state_percent": {"H 1s": 3, "the rest": 96}}, "structure": {"cell": {"a": 6.658, "c": 7.39}, "sites": [["Cs", "2a", 0, 0, 0], ["Cs", "2c", "1/3", "2/3", 0.25], ["Cu", "2d", "1/3", "2/3", 0.75], ["H", "6h", 0.8041, 0.6082, 0.25]], "relaxed_in": "r²SCAN+rVV10", "starting_structure": "a calculated one, made by putting other elements into a structure from the Materials Project or the Crystallography Open Database and relaxing it with the learned potential PET-OMat"}, "ground_state": {"method": "r²SCAN+rVV10", "program": "our DFT code", "energy_above_hull_meV_per_atom": 59, "magnetic_order": "none"}, "notes_on_the_results": {"notes": ["The highest energy at which Cs 5p holds most of the states is −8.32 eV, and the next band begins 3.35 eV above that.", "The rest of the states lies in shells that aren't named, such as most elements' outer s, or in no orbital, as between the atoms. At the conduction-band bottom it is so large that the named shells are a poor description. Most metals' empty p shells aren't projected on, so their neighbours' counts and shares take in part of that weight.", "The remaining notes are on the crystal's structure and ground state.", "Another structure of this formula, one from Alexandria in space group C2/c, lies 14 meV per atom below the crystal."]}, "run_times": {"this_property": ["Our DFT code, r²SCAN+rVV10 single point with density of states (12 atoms, 100 k-points, 800-point k-mesh for the density of states): 11 s on 16 vCPUs (AMD EPYC)."]}}